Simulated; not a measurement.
{"formula": "Ca2BN2Cl", "space_group": "Pnma", "property": "electric field gradients and quadrupole couplings", "method": {"name": "r²SCAN", "program": "dft", "known_error": "In our tests on 74 crystals, 83 quadrupole couplings of various elements lay typically 10% from the measured ones, and within 25% four times in five, though small ones can be far off."}, "notes": ["The gradients are for atoms at rest. Vzz is the tensor's principal value of largest size. A coupling is the size of eQVzz/h, for the isotope's tabulated quadrupole moment Q (Stone, IAEA, INDC(NDS)-0833, 2021). A site's number counts its element's sites in the structure's order.", "The remaining notes are on the crystal's structure and ground state.", "The gap in r²SCAN is typically 20 to 30% too narrow, by our tests."], "caution": "Some of these results are doubtful; see the notes after them.", "values": {"sites": {"Ca1": {"Vzz_1e21_V_per_m2": 3.18, "asymmetry": 0.81, "isotope": "43Ca", "quadrupole_coupling_size_MHz": 3.14, "highest_NQR_line_MHz": 0.626}, "Ca2": {"Vzz_1e21_V_per_m2": -3.39, "asymmetry": 0.41, "isotope": "43Ca", "quadrupole_coupling_size_MHz": 3.34, "highest_NQR_line_MHz": 0.704}, "B": {"Vzz_1e21_V_per_m2": -3.6, "asymmetry": 0.03, "isotope": "11B", "quadrupole_coupling_size_MHz": 3.53, "highest_NQR_line_MHz": 1.76}, "N1": {"Vzz_1e21_V_per_m2": 0.95, "asymmetry": 0.22, "isotope": "14N", "quadrupole_coupling_size_MHz": 0.468, "highest_NQR_line_MHz": 0.377}, "N2": {"Vzz_1e21_V_per_m2": 0.54, "asymmetry": 0.45, "isotope": "14N", "quadrupole_coupling_size_MHz": 0.266, "highest_NQR_line_MHz": 0.229}, "Cl": {"Vzz_1e21_V_per_m2": -1.72, "asymmetry": 0.54, "Vzz_axis": "towards a neighbouring Ca", "isotope": "35Cl", "quadrupole_coupling_size_MHz": 3.41, "highest_NQR_line_MHz": 1.78}}}, "structure": {"cell": {"a": 11.639, "b": 3.889, "c": 8.989}, "sites": [["Ca", "4c", 0.0898, 0.25, 0.1091], ["Ca", "4c", 0.17, 0.25, 0.5502], ["B", "4c", 0.3346, 0.25, 0.3185], ["N", "4c", 0.2871, 0.25, 0.1837], ["N", "4c", 0.3775, 0.25, 0.4575], ["Cl", "4c", 0.4387, 0.25, 0.8471]], "relaxed_in": "r²SCAN", "starting_structure": "a measured one from the Crystallography Open Database"}, "ground_state": {"method": "r²SCAN", "program": "dft", "energy_above_hull_meV_per_atom": 0, "magnetic_order": "none"}, "notes_on_the_results": {"notes": ["By Löwdin's projections, Cl's p orbital along the axis of Vzz holds 1.85 electrons, and the two across it 1.84 each on average. These counts move charge from anions to cations, so they compare only between sites with like neighbours, and to about 0.03 electron. In our tests an imbalance of under 0.2 electron followed the gradient poorly.", "Where the asymmetry is near 1, Vzz's sign and axis say little."]}, "run_times": {"this_property": ["r²SCAN single point with electric field gradients (24 atoms, 120 k-points): 9 s on 16 vCPUs (AMD EPYC).", "r²SCAN single point (24 atoms, 120 k-points): 12 s on 16 vCPUs (AMD EPYC).", "Together these used 5.6 vCPU-minutes."]}}